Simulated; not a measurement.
{"formula": "CePu3P4", "space_group": "Cmmm", "property": "band gap", "method": {"name": "HSE06, without phonons or spin–orbit coupling", "program": "dft", "known_error": "In our tests HSE06 closed several narrow gaps, of up to 0.3 eV, and an optical one of 0.75 eV. A zero can also be false where the real crystal has a lower symmetry."}, "notes": ["The run keeps the crystal's symmetry, so it could miss a gap that needs orbitals or charges to order.", "The remaining notes are on the crystal's structure and ground state.", "r²SCAN leaves the 4f electron of trivalent Ce at the Fermi level, which can make an insulator a metal. A partly filled 4f shell has several states in r²SCAN, and a calculation can end in one that is up to 0.1 eV per atom above the lowest.", "A partly filled 5f shell has several states in r²SCAN, and a calculation can end in one that is up to 0.1 eV per atom above the lowest, with another gap and another ranking of the magnetic orders. In our tests, r²SCAN's volumes for metals with moments on plutonium ran from 6% too small to 10% too large.", "The ground state's moments on plutonium are the spins alone, without the orbital moments that spin–orbit coupling brings. The real moments on plutonium, and their order, may be quite different, and in many such metals they vanish.", "DFT can miss strong correlation in the 5f bands of plutonium, so the real states at the Fermi level may be quite different.", "r²SCAN can give a metal moments that are too large, or that the real one lacks, and can choose the wrong order."], "caution": "The crystal's structure or ground state is in some doubt; see the notes after the results.", "values": {"band_gap_eV": 0.0}, "structure": {"cell": {"a": 8.151, "b": 11.556, "c": 4.069}, "sites": [["Ce", "2a", 0, 0, 0], ["Pu", "2b", 0.5, 0, 0], ["Pu", "4f", 0.25, 0.25, 0.5], ["P", "4h", 0.2537, 0, 0.5], ["P", "4i", 0, 0.2526, 0]], "relaxed_in": "r²SCAN", "starting_structure": "a calculated one from the Alexandria database"}, "ground_state": {"method": "r²SCAN", "program": "dft", "energy_above_hull_meV_per_atom": 0, "band_gap_eV": 0.0, "band_gap_with_spin_orbit_eV": 0.0, "magnetic_order": "ferromagnetic"}, "notes_on_the_results": {"notes": ["Neither spin has a gap at the Fermi level in HSE06.", "The remaining notes are on the crystal's structure and ground state.", "Spin–orbit coupling takes the ground state's density of states at the Fermi level from 0.96 to 1.31 per eV per atom. So large a change may come from a sharp peak, and is then unreliable."]}, "run_times": {"this_property": ["HSE06 single point with band energies, 4 runs (8 atoms, 105 k-points, bands at 9 k-points, spin-polarised): 7.7 to 21 min each on 16 vCPUs, summing to 53 min.", "PBEsol+U single point, with its SCF unconverged (8 atoms, 12 k-points, spin-polarised): 16 s on 4 vCPUs (AMD EPYC).", "PBEsol+U single point, 3 runs (8 atoms, 12 k-points, spin-polarised): 6 to 59 s each on 4 vCPUs (AMD EPYC), summing to 74 s.", "PBEsol+U search for the lowest filling of the orbitals (8 atoms, 12 k-points, spin-polarised, light settings): 28 s on 4 vCPUs (AMD EPYC).", "Together these used 14 vCPU-hours."]}}